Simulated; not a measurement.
{"formula": "La5Si3N9", "space_group": "Cmce", "property": "band gap under pressure", "method": {"name": "r²SCAN, from cells of slightly less and more volume with the shape and atoms relaxed, at 0 K", "program": "dft", "known_error": "In our tests of r²SCAN on nine mostly stiff crystals without moments, the gap's dE/d ln V was on average 1.0 eV from the measured one and its dE/dP 7 meV per GPa, though a soft crystal's error per GPa can be many times that."}, "notes": ["The remaining notes are on the crystal's structure and ground state.", "The gap in r²SCAN is typically 20 to 30% too narrow, by our tests."], "caution": "Some of these results are doubtful; see the notes after them.", "values": {"gap_slope_with_pressure_meV_per_GPa": -2.0, "gap_slope_with_log_volume_eV": 0.28, "least_direct_gap_slope_with_log_volume_eV": 0.28, "hydrostatic_bulk_modulus_GPa": 144}, "structure": {"cell": {"a": 10.677, "b": 11.435, "c": 16.032}, "sites": [["La", "8d", 0.2068, 0, 0], ["La", "8f", 0, 0.0038, 0.3863], ["La", "8f", 0, 0.0179, 0.8378], ["La", "16g", 0.2106, 0.2436, 0.6305], ["Si", "8e", 0.25, 0.0357, 0.25], ["Si", "8f", 0, 0.2223, 0.2737], ["Si", "8f", 0, 0.2381, 0.4824], ["N", "8f", 0, 0.1365, 0.0444], ["N", "8f", 0, 0.1626, 0.7056], ["N", "8f", 0, 0.2299, 0.8757], ["N", "16g", 0.1246, 0.1304, 0.2575], ["N", "16g", 0.1312, 0.1471, 0.4996], ["N", "16g", 0.2382, 0.0354, 0.8453]], "relaxed_in": "r²SCAN", "starting_structure": "a calculated one from the Materials Project"}, "ground_state": {"method": "r²SCAN", "program": "dft", "energy_above_hull_meV_per_atom": 0, "band_gap_eV": 2.29, "magnetic_order": "none"}, "notes_on_the_results": {"notes": ["With 2% less and more volume (steps of 0.02 in ln V), and the shape and atoms relaxed, the pressure changes by +3.02 and −2.73 GPa, which is a bulk modulus of 144 GPa. Each 1% of volume changes a by 0.38%, b by 0.32% and c by 0.30%.", "The r²SCAN gap changes by −6 meV when squeezed and by +5 meV when stretched, so dE/d ln V is 0.28 eV and dE/dP is −2.0 meV per GPa.", "The gap stays direct, so the least direct gap has nearly the same slope.", "A slope of under 1 eV in the volume is within the method's error, so even its sign is unsure."]}, "run_times": {"this_property": ["r²SCAN relaxation in a fixed cell, 6 runs (68 atoms, 48 k-points): from 51 s (4 steps) to 2.0 min (5 steps) on 16 vCPUs, summing to 7.8 min.", "r²SCAN single point with band energies, 3 runs (68 atoms, 16 k-points, bands at 26 k-points): 22 to 44 s each on 16 vCPUs (AMD EPYC), summing to 1.7 min.", "Together these used 2.5 vCPU-hours."]}}